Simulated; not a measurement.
{"formula": "CsHF2", "space_group": "I4/mcm", "property": "elastic stiffness", "method": {"name": "r²SCAN, from the stresses under strains of about 1% with the atoms relaxed, at 0 K", "program": "dft", "known_error": "In our tests of r²SCAN on semiconductors and insulators without moments, the bulk modulus was typically 6% from the measured one (167 crystals), and the shear modulus 4%, mostly too high (57)."}, "notes": ["The constants are the independent ones, in Voigt's notation, with x along a and y in the plane of a and b.", "The first three moduli are a polycrystal's, as Hill's means of Reuss's and Voigt's bounds, and they give the sound speeds and the Debye temperature. The hydrostatic bulk modulus is a single crystal's, in the limit of zero pressure. The minimum conductivity is Cahill's estimate of what vibrations alone would carry in the same solid fully disordered, at high temperature, and isn't the crystal's.", "An elastically stable crystal can still have unstable vibrations.", "The remaining notes are on the crystal's structure and ground state.", "The gap of a halide in r²SCAN is typically 25 to 35% too narrow, by our tests."], "values": {"bulk_modulus_GPa": 23.0, "shear_modulus_GPa": 7.6, "young_modulus_GPa": 20.5, "poisson_ratio": 0.35, "elastically_stable": true, "elastic_constants_GPa": {"C11": 29.9, "C12": 20.9, "C13": 15.8, "C33": 43.3, "C44": 6.0, "C66": 12.1}, "density_g_per_cm3": 3.91, "hydrostatic_bulk_modulus_GPa": 22.9, "bulk_modulus_bounds_GPa": [22.9, 23.1], "shear_modulus_bounds_GPa": [6.9, 8.2], "universal_anisotropy_index": 0.91, "bulk_over_shear_modulus": 3.04, "young_moduli_along_x_y_z_GPa": [14.6, 14.6, 33.5], "linear_compressibilities_along_x_y_z_per_TPa": [16.2, 16.2, 11.3], "longitudinal_sound_speed_km_per_s": 2.91, "transverse_sound_speed_km_per_s": 1.39, "mean_sound_speed_km_per_s": 1.57, "debye_temperature_K": 177, "minimum_lattice_thermal_conductivity_W_per_m_K": 0.46}, "measured": ["Measured: density 3.86 g/cm³ (tetragonal, 298 K).", "Measured: density 3.86 g/cm³."], "structure": {"cell": {"a": 6.116, "c": 7.815}, "sites": [["Cs", "4a", 0, 0, 0.25], ["H", "4d", 0, 0.5, 0], ["F", "8h", 0.1316, 0.6316, 0]], "relaxed_in": "r²SCAN", "starting_structure": "a calculated one from the Materials Project"}, "ground_state": {"method": "r²SCAN", "program": "dft", "energy_above_hull_meV_per_atom": 0, "magnetic_order": "none"}, "run_times": {"this_property": ["r²SCAN relaxation in a fixed cell for the elastic constants, 2 runs (8 atoms, 5×5×5 k-mesh): 6 s (4 steps) and 8 s (5 steps) on 16 vCPUs (AMD EPYC).", "r²SCAN relaxation in a fixed cell for the elastic constants, 3 runs (8 atoms, 5×5×5 k-mesh): from 7 s (1 step) to 11 s (3 steps) on 4 vCPUs (AMD EPYC), summing to 29 s.", "Together these used 5.7 vCPU-minutes."]}}